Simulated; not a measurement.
{"material": "amorphous SiO₂/largely crystalline HfO₂ with an oxide layer of 50% Al and 50% Ba", "family": "dipole layers between amorphous silica and largely crystalline hafnia", "design": {"dopant": "Ba", "codopant": "Al", "share": 50}, "added_cations_1e14_per_cm2": {"Al": 3.63, "Ba": 3.63}, "method": "Learned potentials made this structure. NEP89 quenched the two films, and PET-MAD relaxed them, and then, with every mass set to 25 u, melted the middle of the stack at 5000 K, held it at 3200 K for 4.5 ps, cooled it to 1400 K in 9 ps and then to 100 K, and relaxed it. r²SCAN at 500 eV (PAW, Γ point, dipole correction) then relaxed it for up to 12 steps, towards 0.12 eV/Å. Atoms tagged 0 stayed where the potentials put them, and those tagged 2 moved as one body. The undoped stacks' and crystalline oxides' values were calculated beforehand in the DFT code, with the same PAW files. A threshold shift is the vacuum step of a blank, which is the same stack with a layer of HfO₂, less this stack's.", "check_against_measurements": "This method missed its check: for six elements, differences between mean shifts were 0.32 V off, where 0.25 was allowed and predicting no change gives 0.44. That supports a large change's direction, and not its size. The other quantities are unchecked. Measured with Al alone, in other stacks: +40 mV for each 10¹⁴/cm² (Suarez-Segovia et al., IEEE Electron Device Letters), and +0.12 V for 0.56 nm of its oxide (Zheng et al., IEEE Transactions on Electron Devices, 2022). No measured shift was compared for Ba.", "limits": "There is no silicon channel, gate metal or fixed charge, and the layer was put at the interface by hand. The potentials have no explicit long-range electrostatics. PET-MAD's energies favour large dipoles more than r²SCAN's do, so it probably exaggerates differences between layers. The slab's free faces can set its gap. The melt's height is fixed by an assumed volume for each oxide, which the added thickness mostly repeats.", "note": "This is one small glass. Its step scatters from glass to glass by 0.6 to 1.2 V, depending on the layer, so only the mean of many is a prediction. A state's shares are as the DFT code divides it among the atoms, and another division would give other shares.", "zero_of_the_shifts": "The blank only adds HfO₂ to HfO₂, which should shift nothing, yet its vacuum step lies 0.26 ± 0.05 V from that of the stack with no layer, for an unknown cause. So the zero of these shifts is unsure by about that much, and those from the blank were mostly more negative than the measured ones.", "threshold_shift_of_all_cells_V": {"mean": -0.695, "standard_error": 0.081, "cells": 128, "mean_from_the_stack_with_no_layer": -0.43}, "r2SCAN": {"vacuum_step_hafnia_less_silica_eV": -0.679, "slab_gap_eV": 3.914, "highest_filled_state_shares": {"O": 0.94, "Si": 0.03, "Hf": 0.02, "Al": 0.0, "Ba": 0.01}, "lowest_empty_state_shares": {"O": 0.4, "Si": 0.0, "Hf": 0.59, "Al": 0.0, "Ba": 0.0}, "threshold_shift_V": -0.939, "largest_force_left_eV_per_angstrom": 0.089, "dopants": {"Al": {"effective_coordination_number": 4.14, "oxygen_bond_angstrom": 1.771, "share_of_its_oxygens_on_Si": 0.5, "share_of_its_oxygens_on_Hf": 0.43}, "Ba": {"effective_coordination_number": 4.92, "oxygen_bond_angstrom": 2.677, "share_of_its_oxygens_on_Si": 0.62, "share_of_its_oxygens_on_Hf": 0.38}}, "Si_O_Si_bridges": 42, "oxygens_on_one_Si": 12, "O_O_bonds": 0}, "structure_from_the_learned_potentials": {"cell_angstrom": [10.5, 10.5, 29.0], "elements": "O O O O Si O Si O O O O O Si O O Si Si Si O Si Si O O O Si O Si O O Si O O O Si O O O O O Si Si O O Si O O O O O Si Si O O O O O O Si Si O Si O O O Si Si O O Si O O Si O O Hf Hf O O O O O O O O O Hf Hf O Hf O Hf Hf Hf Hf O O Hf O Hf O O O O O O O O Hf Hf O Hf Hf Hf O O O Hf O O O O O O Hf O Hf O O O O O O Hf Hf O O O Hf O O O O Hf Hf O O Al O Al Ba O Ba O O O Ba Al O Ba O Al O", "tags": "101100001101111010111001000011101101111100010001011101000000111001010010112112121122211212111222212212111212222211222221211211111212212111122212111111111111111111", "positions_angstrom": [[0.668, 9.2, 10.113], [8.443, 6.073, 7.778], [5.173, 6.669, 10.35], [2.338, 10.213, 11.788], [9.724, 2.888, 8.26], [2.887, 0.908, 7.964], [4.263, 3.494, 6.932], [10.034, 6.24, 5.768], [8.572, 6.018, 13.244], [0.729, 1.776, 12.548], [4.219, 4.968, 6.265], [0.428, 5.336, 12.122], [3.496, 1.799, 9.231], [3.15, 8.336, 10.072], [3.941, 6.019, 15.801], [7.697, 0.242, 5.79], [2.197, 1.317, 12.001], [8.454, 5.959, 6.145], [6.938, 1.946, 10.884], [3.025, 5.117, 14.753], [5.289, 6.874, 16.224], [3.634, 6.554, 8.127], [2.22, 6.694, 5.963], [8.749, 3.748, 11.732], [1.938, 1.7, 6.878], [7.77, 4.581, 5.555], [6.352, 8.117, 6.049], [4.83, 7.526, 5.905], [8.885, 6.111, 10.571], [6.046, 0.542, 10.684], [7.536, 4.163, 9.496], [3.028, 2.708, 6.176], [8.9, 8.771, 8.939], [8.697, 5.284, 9.154], [8.655, 2.882, 7.072], [9.157, 2.058, 9.552], [4.867, 8.415, 16.499], [3.88, 3.804, 14.444], [2.512, 1.999, 10.523], [8.119, 2.945, 10.441], [7.491, 9.409, 8.432], [9.236, 10.458, 5.346], [0.541, 7.594, 7.863], [10.435, 1.322, 13.947], [6.641, 9.567, 5.317], [3.904, 3.24, 8.524], [10.012, 4.357, 8.894], [6.789, 9.876, 9.806], [6.643, 8.289, 7.632], [3.717, 6.806, 9.75], [9.308, 5.291, 11.994], [1.494, 7.746, 12.099], [7.672, 0.173, 7.424], [2.28, 2.088, 16.112], [0.144, 10.117, 7.631], [0.609, 8.67, 5.462], [5.844, 3.1, 6.761], [0.024, 8.908, 8.711], [0.727, 7.261, 6.263], [7.322, 1.73, 5.237], [1.845, 6.14, 12.014], [2.758, 5.925, 13.344], [2.622, 5.871, 10.616], [1.306, 0.767, 5.706], [0.179, 10.134, 6.0], [1.965, 8.882, 11.021], [0.671, 2.4, 7.679], [0.538, 10.458, 14.439], [3.73, 6.478, 6.529], [7.495, 7.1, 5.503], [4.797, 1.023, 9.784], [7.357, 3.101, 6.144], [7.616, 3.895, 14.751], [2.407, 1.887, 19.428], [7.504, 7.1, 23.335], [1.206, 3.582, 19.573], [2.427, 3.858, 17.792], [8.652, 1.85, 23.762], [5.076, 0.257, 18.099], [8.978, 3.601, 21.95], [7.601, 1.868, 19.846], [2.469, 8.938, 19.872], [3.402, 5.346, 23.76], [1.005, 3.597, 21.757], [0.966, 8.849, 23.715], [1.292, 0.163, 19.577], [9.013, 1.834, 18.381], [8.654, 8.848, 23.763], [6.442, 3.563, 19.59], [6.253, 3.602, 21.75], [3.848, 9.009, 18.287], [3.699, 1.818, 17.641], [1.367, 7.158, 19.646], [7.505, 3.6, 23.336], [3.408, 8.853, 23.759], [6.212, 8.851, 23.704], [4.844, 8.852, 22.229], [2.583, 10.421, 17.809], [10.096, 8.85, 22.24], [3.407, 1.85, 23.758], [8.263, 1.664, 16.559], [3.724, 3.6, 21.942], [10.393, 0.222, 18.149], [3.311, 1.661, 13.109], [2.378, 5.3, 19.889], [3.728, 7.1, 21.95], [5.581, 6.308, 17.761], [4.844, 1.852, 22.229], [7.508, 0.098, 23.336], [0.963, 1.851, 23.717], [10.095, 1.851, 22.242], [2.257, 3.598, 23.339], [6.294, 0.29, 19.692], [10.489, 3.402, 17.828], [8.977, 7.103, 21.944], [6.207, 5.351, 23.707], [2.257, 7.1, 23.34], [6.254, 7.098, 21.748], [1.006, 7.103, 21.756], [5.019, 5.336, 20.071], [3.727, 0.103, 21.942], [4.966, 3.476, 18.126], [9.058, 8.859, 16.274], [2.262, 0.099, 23.341], [10.407, 8.857, 20.102], [6.402, 6.881, 19.651], [8.779, 1.451, 13.84], [10.393, 1.927, 20.103], [5.124, 1.889, 20.175], [0.96, 5.354, 23.708], [2.975, 7.128, 18.191], [8.65, 5.353, 23.759], [4.841, 5.349, 22.231], [3.767, 5.225, 18.396], [6.211, 1.853, 23.703], [5.342, 8.782, 19.889], [10.343, 5.284, 19.975], [9.027, 5.492, 18.333], [8.019, 7.367, 18.627], [8.98, 0.1, 21.95], [1.006, 0.099, 21.76], [6.255, 0.099, 21.75], [9.336, 8.894, 18.174], [10.091, 5.353, 22.235], [7.562, 5.319, 19.96], [1.602, 4.886, 15.454], [8.71, 2.64, 15.214], [5.858, 10.445, 12.133], [3.394, 2.127, 14.785], [6.058, 2.454, 13.377], [0.132, 7.171, 18.074], [6.848, 10.161, 15.898], [7.99, 3.713, 18.229], [8.975, 5.72, 16.341], [7.814, 10.222, 18.521], [0.602, 8.105, 15.204], [1.129, 3.428, 16.378], [10.496, 2.675, 15.067], [6.628, 7.821, 11.772], [4.716, 1.496, 15.733], [7.934, 5.596, 14.963], [6.483, 6.659, 15.153]]}, "structure_after_r2SCAN": {"cell_angstrom": [10.5, 10.5, 29.0], "elements": "O O O O Si O Si O O O O O Si O O Si Si Si O Si Si O O O Si O Si O O Si O O O Si O O O O O Si Si O O Si O O O O O Si Si O O O O O O Si Si O Si O O O Si Si O O Si O O Si O O Hf Hf O O O O O O O O O Hf Hf O Hf O Hf Hf Hf Hf O O Hf O Hf O O O O O O O O Hf Hf O Hf Hf Hf O O O Hf O O O O O O Hf O Hf O O O O O O Hf Hf O O O Hf O O O O Hf Hf O O Al O Al Ba O Ba O O O Ba Al O Ba O Al O", "tags": "101100001101111010111001000011101101111100010001011101000000111001010010112112121122211212111222212212111212222211222221211211111212212111122212111111111111111111", "positions_angstrom": [[0.699, 9.204, 10.09], [8.443, 6.073, 7.778], [5.185, 6.583, 10.385], [2.409, 10.184, 11.709], [9.724, 2.888, 8.26], [2.887, 0.908, 7.964], [4.263, 3.494, 6.932], [10.034, 6.24, 5.768], [8.629, 6.093, 13.123], [0.686, 1.702, 12.36], [4.219, 4.968, 6.265], [0.448, 5.295, 12.033], [3.501, 1.796, 9.21], [3.202, 8.301, 10.054], [3.964, 5.976, 15.604], [7.697, 0.242, 5.79], [2.169, 1.282, 11.869], [8.454, 5.959, 6.145], [6.94, 1.924, 10.838], [3.034, 5.087, 14.563], [5.308, 6.886, 15.936], [3.634, 6.554, 8.127], [2.22, 6.694, 5.963], [8.738, 3.769, 11.687], [1.938, 1.7, 6.878], [7.77, 4.581, 5.555], [6.352, 8.117, 6.049], [4.83, 7.526, 5.905], [8.892, 6.127, 10.514], [6.042, 0.524, 10.689], [7.532, 4.142, 9.459], [3.028, 2.708, 6.176], [8.902, 8.78, 8.941], [8.687, 5.271, 9.134], [8.655, 2.882, 7.072], [9.167, 2.049, 9.541], [4.879, 8.424, 16.154], [3.878, 3.772, 14.275], [2.443, 1.994, 10.415], [8.116, 2.93, 10.417], [7.491, 9.409, 8.432], [9.236, 10.458, 5.346], [0.541, 7.594, 7.863], [10.397, 1.223, 13.745], [6.641, 9.567, 5.317], [3.904, 3.24, 8.524], [10.012, 4.357, 8.894], [6.762, 9.859, 9.795], [6.643, 8.289, 7.632], [3.755, 6.767, 9.737], [9.33, 5.299, 11.905], [1.497, 7.704, 12.014], [7.672, 0.173, 7.424], [2.3, 2.026, 15.897], [0.144, 10.117, 7.631], [0.609, 8.67, 5.462], [5.844, 3.1, 6.761], [0.024, 8.908, 8.711], [0.727, 7.261, 6.263], [7.322, 1.73, 5.237], [1.853, 6.103, 11.89], [2.838, 5.904, 13.161], [2.6, 5.823, 10.491], [1.306, 0.767, 5.706], [0.179, 10.134, 6.0], [2.003, 8.852, 10.971], [0.671, 2.4, 7.679], [0.45, 10.322, 14.182], [3.73, 6.478, 6.529], [7.495, 7.1, 5.503], [4.778, 1.023, 9.816], [7.357, 3.101, 6.144], [7.676, 3.924, 14.548], [2.486, 1.902, 19.136], [7.603, 7.106, 23.0], [1.296, 3.589, 19.262], [2.498, 3.869, 17.48], [8.751, 1.856, 23.428], [5.174, 0.241, 17.769], [9.077, 3.608, 21.615], [7.672, 1.881, 19.536], [2.562, 8.943, 19.574], [3.5, 5.352, 23.425], [1.103, 3.603, 21.422], [1.064, 8.856, 23.38], [1.364, 0.158, 19.253], [9.086, 1.819, 18.089], [8.752, 8.854, 23.428], [6.527, 3.577, 19.262], [6.351, 3.608, 21.415], [3.926, 9.015, 17.996], [3.801, 1.815, 17.405], [1.456, 7.17, 19.314], [7.603, 3.606, 23.001], [3.506, 8.86, 23.424], [6.31, 8.858, 23.369], [4.942, 8.858, 21.895], [2.673, 10.433, 17.54], [10.194, 8.857, 21.906], [3.506, 1.857, 23.424], [8.261, 1.656, 16.298], [3.822, 3.606, 21.607], [10.478, 0.218, 17.806], [3.297, 1.68, 12.925], [2.472, 5.302, 19.574], [3.827, 7.107, 21.615], [5.675, 6.342, 17.446], [4.942, 1.858, 21.894], [7.606, 0.105, 23.001], [1.062, 1.858, 23.383], [10.194, 1.857, 21.907], [2.356, 3.605, 23.005], [6.382, 0.293, 19.37], [10.553, 3.395, 17.544], [9.075, 7.109, 21.61], [6.306, 5.357, 23.372], [2.356, 7.106, 23.006], [6.353, 7.105, 21.413], [1.105, 7.109, 21.421], [5.113, 5.349, 19.738], [3.826, 0.109, 21.608], [5.052, 3.499, 17.798], [9.01, 8.816, 15.959], [2.36, 0.106, 23.006], [10.498, 8.866, 19.762], [6.483, 6.898, 19.34], [8.751, 1.42, 13.621], [10.477, 1.922, 19.78], [5.192, 1.892, 19.816], [1.058, 5.361, 23.373], [3.061, 7.138, 17.897], [8.748, 5.359, 23.424], [4.94, 5.356, 21.897], [3.842, 5.231, 18.078], [6.31, 1.859, 23.368], [5.427, 8.788, 19.566], [10.444, 5.316, 19.648], [9.096, 5.502, 18.07], [8.123, 7.39, 18.371], [9.079, 0.106, 21.615], [1.104, 0.105, 21.426], [6.354, 0.106, 21.415], [9.407, 8.904, 17.836], [10.19, 5.36, 21.9], [7.644, 5.329, 19.642], [1.583, 4.857, 15.193], [8.734, 2.629, 14.97], [5.88, 10.432, 12.142], [3.406, 2.082, 14.59], [6.011, 2.605, 13.241], [0.24, 7.21, 17.722], [6.874, 10.178, 15.556], [8.072, 3.724, 17.915], [9.044, 5.785, 16.083], [7.919, 10.232, 18.238], [0.509, 7.884, 14.931], [1.168, 3.379, 16.116], [10.516, 2.59, 14.839], [6.606, 7.831, 11.854], [4.777, 1.511, 15.478], [7.959, 5.623, 14.769], [6.468, 6.648, 14.826]]}, "run_times": ["melt and quench of 2 cells with the learned potential PET-MAD, 64 runs (162 atoms): 2,515 to 5,271 s each on 4 vCPUs (AMD EPYC, Intel Xeon).", "r²SCAN relaxation, 128 runs (162 atoms): 84 to 915 s each on 16 vCPUs (AMD EPYC, Intel Xeon).", "HSE06 single point, 4 runs (162 atoms): 379 to 1,149 s each on 16 vCPUs (AMD EPYC, Intel Xeon)."]}